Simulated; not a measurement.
{"formula": "Sr3MgSi2O8", "space_group": "P-3m1", "property": "large polarons", "method": {"name": "r²SCAN, by Fröhlich's model and Feynman's solution of it, from the band masses, the Born charges and the vibrations at Γ", "program": "dft", "known_error": "In our tests on six simple semiconductors and halides, the electrons' coupling lay within 20% of the value that follows from measurements in five (listed by Devreese, arXiv:cond-mat/0004497) and was half of it in CuCl (whose measured phonon we took from memory), and holes, edges of d or f bands and compounds of Pb, Bi or Po weren't tested."}, "notes": ["The remaining notes are on the crystal's structure and ground state.", "The gap in r²SCAN is typically 20 to 30% too narrow, by our tests."], "caution": "Some of these results are doubtful; see the notes after them.", "values": {"electron_frohlich_coupling": null, "electron_polaron_binding_meV": null, "electron_polaron_mass_m_e": null, "hole_frohlich_coupling": null, "hole_polaron_binding_meV": null, "hole_polaron_mass_m_e": null, "mean_longitudinal_polar_phonon_meV": null}, "structure": {"cell": {"a": 5.449, "c": 6.925}, "sites": [["Sr", "1a", 0, 0, 0], ["Sr", "2d", "1/3", "2/3", 0.3419], ["Mg", "1b", 0, 0, 0.5], ["Si", "2d", "1/3", "2/3", 0.7775], ["O", "2d", "1/3", "2/3", 0.0075], ["O", "6i", 0.1733, 0.8267, 0.6841]], "relaxed_in": "r²SCAN", "starting_structure": "a calculated one from the Alexandria database"}, "ground_state": {"method": "r²SCAN", "program": "dft", "energy_above_hull_meV_per_atom": 6, "magnetic_order": "none"}, "notes_on_the_results": {"notes": ["A vibration at Γ is imaginary, at 44i cm⁻¹, so the crystal would distort. That vibration's kinetic energy is 53% Sr and 44% O. The model can't be solved with that vibration. ε∞, which doesn't depend on the vibrations, is 3.07.", "The remaining notes are on the crystal's structure and ground state.", "The crystal lies 6 meV per atom above another structure of this formula, one from the Materials Project in space group C2/c."]}, "run_times": {"this_property": ["r²SCAN DFPT Γ-point phonons, permittivity and Born charges with their ground state (14 atoms, 72 k-points, further k-points of its own for the field's response): 36 s on 16 vCPUs (Intel Xeon).", "r²SCAN single point with band energies, 2 runs (14 atoms, 72 k-points): 8 s (bands at 1 k-point) and 17 s (bands at 56 k-points) on 4 vCPUs (Intel Xeon).", "r²SCAN single point with band energies (14 atoms, 72 k-points, bands at 197 k-points): 10 s on 16 vCPUs (Intel Xeon).", "Together these used 14 vCPU-minutes."]}}